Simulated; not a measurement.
{"conductor": "Cu (fcc)", "boundary": "Σ17 (410)[001] symmetric tilt boundary", "disorientation_deg": 28.1, "guest": "Mg", "series": ["The resistance that guests add to the Σ17 (410)[001] symmetric tilt boundary of Cu (fcc)", "The resistance that Mg adds to conductors' grain boundaries"], "method": "Landauer transmission at zero bias between two semi-infinite perfect crystals, from plane-wave PAW DFT in our DFT code, in r²SCAN, PBEsol and LAK (the meta-GGA of Lebeda, Aschebrock and Kümmel), all on one structure. The junction's potential comes from a slab of 111 atoms, with about 15 Å or more of each crystal, k-points that span 38 Å or more, a Gaussian smearing of 0.1 eV and no search for lower electronic states. Each crystal's potential comes from a bulk run of its own. The plane waves fade out smoothly around 450 eV in r²SCAN, 360 eV in PBEsol and 570 eV in LAK. The conductance per area, G, is averaged over the electrons' energies at 300 K, with the atoms at rest, and is summed over 1,825 inequivalent k-points in r²SCAN, which the program refined. With G₁ and G₂ the perfect crystals' ballistic conductances, the specific resistance is 1/G − (1/G₁ + 1/G₂)/2, a formula that takes the arriving electrons' directions to be randomised. 1 fΩ m² is 10⁻¹⁵ Ω m². Those sizes and methods are of the cell with 3.79 guests per nm². The clean boundary has the same cutoffs, in its own repeat.", "structure_found_by": "The clean boundary is flat, ordered and at 0 K. 1,750 trials on interatomic potentials, ranked by the learned potential PET-MAD, proposed its forms. r²SCAN relaxed the best in a periodic bicrystal, whose boundaries are about 12 Å apart, and this is the lowest that ended soundly, or the simplest that ties with it. It was then set between two perfect crystals at r²SCAN's lattice, which were held at the offset of that bicrystal's grains, and r²SCAN relaxed the 18 Å between them again, in a slab with about 7 Å or more of each. At 1.26 guests per nm², a learned potential proposed the guest's sites, r²SCAN relaxed 7 of them, and the lowest sound one was taken. Each denser cell starts from that site in a smaller repeat, with no new search, so it needn't be the lowest form at its coverage, and whether it would form wasn't calculated. Every cell was relaxed as a bicrystal with guests at one of its two boundaries, whose grains could part and slide, and then between perfect crystals as the clean one was. The guests are an ordered array, and not a random one. The dilute guest had no moment over 0.1 μB, so no cell has spin.", "tests": "On 15 ordered grain boundaries in 11 conductors, 25 Å of each crystal in the slab changed the resistance by at most 0.5%. Relaxing a region about 10 Å thicker around each of those boundaries changed its resistance by at most 2%. As a second code, SIESTA with TBtrans repeated 200 of our smaller ordered boundaries in PBEsol, on the same structures and by the same formula. Of those, 95 had a guest, and 183 were drawn at random. It gave no result on 2 more. Our DFT code's whole resistance differed from SIESTA's by a median 1.3%, and by at most 20%. In seven null tests, in which the guest was the host's own atom in a shaken supercell, the resistance came within 1.5% of the clean boundary's, and our margin for a real change is twice that. Without the refined run, what the guests add in the main method moved by a median 0.2% of the clean boundary's resistance, and by at most 3%, in 51 cells of 19 cases. A null test at copper's coherent twin was then 3.6% off, so without that run the margin is 7% at a boundary that reflects under a tenth.", "lab_check": "We found no usable measurement of what a known amount of an impurity adds to a boundary's resistance. On elemental metals' clean boundaries this method missed its lab check, as in earlier studies, since real polycrystals resisted up to several times as much.", "the_dilute_site": {"about": "In r²SCAN, PBEsol and RPBE, on r²SCAN's structures, scaled to each method's lattice, at a fixed length and at 0 K. A negative energy favours the boundary over the guest's lowest site in the bulk. In 20 tests, twice the area moved such an energy by about 0.04 eV on average (3 to 6% of the mean size), and by 0.2 eV at most. The lab check above isn't of these energies.", "sort": "in place of Cu", "distance_from_the_boundary's_plane_A": 0.0, "segregation_energy_eV": {"r²SCAN": -0.99, "PBEsol": -1.03, "RPBE": -0.85}}, "by_coverage": [{"guests_per_nm2": 1.26, "guests'_spacing_along_their_rows_and_between_those_A": [9.1, 8.7], "doubts": ["Some of these results are doubtful; see the notes after them."], "results": {"r²SCAN": {"specific_resistance_fOhm_m2": 0.131, "conductance_per_fOhm_m2": 0.9881, "perfect_crystal's_ballistic_conductance_per_fOhm_m2": 1.14, "percent_of_channels_reflected": 13.0, "program's_estimate_of_the_k_sum's_error_in_the_conductance_percent": 0.3}, "PBEsol": {"specific_resistance_fOhm_m2": 0.13, "conductance_per_fOhm_m2": 0.9915, "perfect_crystal's_ballistic_conductance_per_fOhm_m2": 1.14, "percent_of_channels_reflected": 12.9, "program's_estimate_of_the_k_sum's_error_in_the_conductance_percent": 0.3}, "LAK": {"specific_resistance_fOhm_m2": 0.134, "conductance_per_fOhm_m2": 0.9829, "perfect_crystal's_ballistic_conductance_per_fOhm_m2": 1.13, "percent_of_channels_reflected": 13.2, "program's_estimate_of_the_k_sum's_error_in_the_conductance_percent": 0.4}}, "clean_boundary's_specific_resistance_fOhm_m2": {"r²SCAN": 0.129, "PBEsol": 0.128, "LAK": 0.133}, "added_resistance_fOhm_m2": {"r²SCAN": 0.002, "PBEsol": 0.002, "LAK": 0.001}, "added_as_percent_of_the_clean": {"r²SCAN": 2, "PBEsol": 2, "LAK": 1}, "agreement": "The change is within our margin of 3% in every method.", "in_r²SCAN": {"guest's_neighbours_within_1.25_times_its_shortest_bonds_A": {"Cu": [2.68, 2.68, 2.71, 2.71, 2.71, 2.71, 2.9, 2.9, 2.94, 2.94, 2.94, 2.94, 2.95, 2.95]}, "widening_over_the_clean_boundary_A": 0.06, "grains'_slide_from_the_start_A": 0.0, "largest_change_in_a_distance_under_3.5_A_from_the_start_A": 0.04, "guest's_Bader_charge_e": 1.6}, "notes_on_the_results": {"doubts": ["In r²SCAN and PBEsol and LAK this cell or the clean one lacks the second, refined self-consistent run, so their difference is less sure."]}}, {"guests_per_nm2": 3.79, "guests'_spacing_along_their_rows_and_between_those_A": [3.6, 7.4], "doubts": ["Some of these results are doubtful; see the notes after them."], "results": {"r²SCAN": {"specific_resistance_fOhm_m2": 0.138, "conductance_per_fOhm_m2": 0.9819, "perfect_crystal's_ballistic_conductance_per_fOhm_m2": 1.14, "percent_of_channels_reflected": 13.5, "program's_estimate_of_the_k_sum's_error_in_the_conductance_percent": 0.3}, "PBEsol": {"specific_resistance_fOhm_m2": 0.136, "conductance_per_fOhm_m2": 0.9861, "perfect_crystal's_ballistic_conductance_per_fOhm_m2": 1.14, "percent_of_channels_reflected": 13.4, "program's_estimate_of_the_k_sum's_error_in_the_conductance_percent": 0.3}, "LAK": {"specific_resistance_fOhm_m2": 0.14, "conductance_per_fOhm_m2": 0.9772, "perfect_crystal's_ballistic_conductance_per_fOhm_m2": 1.13, "percent_of_channels_reflected": 13.7, "program's_estimate_of_the_k_sum's_error_in_the_conductance_percent": 0.3}}, "clean_boundary's_specific_resistance_fOhm_m2": {"r²SCAN": 0.129, "PBEsol": 0.128, "LAK": 0.133}, "added_resistance_fOhm_m2": {"r²SCAN": 0.009, "PBEsol": 0.008, "LAK": 0.007}, "added_as_percent_of_the_clean": {"r²SCAN": 7, "PBEsol": 6, "LAK": 5}, "agreement": "All 3 methods with a value have it raise the resistance, by 5% to 7%.", "in_r²SCAN": {"guest's_neighbours_within_1.25_times_its_shortest_bonds_A": {"Cu": [2.67, 2.67, 2.7, 2.7, 2.7, 2.7, 2.92, 2.92, 2.94, 2.94, 2.94, 2.94, 3.04, 3.04]}, "widening_over_the_clean_boundary_A": 0.13, "grains'_slide_from_the_start_A": 0.01, "largest_change_in_a_distance_under_3.5_A_from_the_start_A": 0.13, "guest's_Bader_charge_e": 1.6}, "notes_on_the_results": {"doubts": ["In r²SCAN and PBEsol and LAK this cell or the clean one lacks the second, refined self-consistent run, so their difference is less sure."]}}], "the_boundary": {"about": "In r²SCAN, for the clean boundary in the periodic bicrystal. A bond joins atoms within 3.05 Å. An atom is disturbed if its neighbours lie, as a root mean square, over a tenth of the shortest bond from their places in either grain.", "lattice_constants_A": [3.576, 3.576, 3.576], "energy_J_m2": 0.984, "excess_volume_A3_per_A2": 0.25, "repeat's_area_A2": 26.4, "the_boundary's_plane_is": "a mirror", "disturbed_atoms_per_nm2": 26.6, "net_bonds_missing_per_nm2": 11.4, "shortest_distances_A": {"bicrystal": {"Cu–Cu": 2.31}, "bulk": {"Cu–Cu": 2.53}}}, "structure_at_3.79_guests_per_nm2": {"guest's_place_among_the_atoms_between_counted_from_0": 21, "repeat_in_the_plane_A": [[3.5757, 0.0, 0.0], [-1.7878, 7.3714, 0.0]], "lower_crystal": {"fills_the_heights_below_A": 2.96, "vectors_A": [[-3.5757, 0.0, 0.0], [-1.7878, -7.3714, 0.0], [-1.7878, -1.7344, 0.4336]], "atoms_A": [["Cu", 0.003, 4.554, 5.779]]}, "atoms_between_A": [["Cu", 0.003, 0.216, 3.183], ["Cu", 0.003, 5.854, 3.613], ["Cu", 1.791, 4.123, 4.046], ["Cu", 0.003, 2.391, 4.474], ["Cu", 1.791, 0.652, 4.914], ["Cu", 1.791, 6.285, 5.357], ["Cu", 0.003, 4.553, 5.787], ["Cu", 1.791, 2.823, 6.212], ["Cu", 0.003, 1.097, 6.638], ["Cu", 0.003, 6.722, 7.082], ["Cu", 1.791, 4.967, 7.536], ["Cu", 0.003, 3.249, 7.965], ["Cu", 1.791, 1.549, 8.382], ["Cu", 1.791, 7.177, 8.771], ["Cu", 0.003, 5.378, 9.241], ["Cu", 1.791, 3.668, 9.796], ["Cu", 0.003, 2.018, 10.149], ["Cu", 1.791, 0.213, 10.473], ["Cu", 1.791, 5.859, 10.847], ["Cu", 1.791, 2.251, 12.056], ["Cu", 0.003, 0.558, 12.056], ["Mg", 0.003, 4.231, 12.055], ["Cu", 1.791, 5.859, 13.264], ["Cu", 1.791, 0.213, 13.639], ["Cu", 0.003, 2.018, 13.963], ["Cu", 1.791, 3.668, 14.315], ["Cu", 0.003, 5.378, 14.87], ["Cu", 1.791, 7.177, 15.34], ["Cu", 1.791, 1.549, 15.729], ["Cu", 0.003, 3.249, 16.147], ["Cu", 1.791, 4.967, 16.575], ["Cu", 0.003, 6.721, 17.029], ["Cu", 0.003, 1.096, 17.474], ["Cu", 1.791, 2.823, 17.9], ["Cu", 0.003, 4.552, 18.324], ["Cu", 1.791, 6.285, 18.755], ["Cu", 1.791, 0.652, 19.197], ["Cu", 0.003, 2.39, 19.638], ["Cu", 1.791, 4.123, 20.066], ["Cu", 0.003, 5.854, 20.498], ["Cu", 0.003, 0.216, 20.928]], "upper_crystal": {"fills_the_heights_above_A": 21.151, "vectors_A": [[3.5757, 0.0, 0.0], [1.7878, 7.3714, 0.0], [1.7878, 1.7344, 0.4336]], "atoms_A": [["Cu", 0.003, 4.553, 18.333]]}}, "run_times": ["r²SCAN relaxation between two leads, in our DFT code (73 atoms): 11 s on one H200.", "r²SCAN relaxation of a bicrystal and its third vector, in our DFT code (162 atoms): 12 s on one H100.", "r²SCAN relaxation of a bicrystal and its third vector, in our DFT code (162 atoms): 42 s on 32 vCPUs (AMD EPYC).", "r²SCAN relaxation between two leads, in our DFT code, 2 runs (73 to 219 atoms): 129 to 854 s each on 32 vCPUs (Intel Xeon).", "r²SCAN transmission in our DFT code, 3 runs (111 to 333 atoms): 91 to 713 s each on one H100.", "PBEsol transmission in our DFT code, 3 runs (111 to 333 atoms): 68 to 618 s each on one H100.", "LAK transmission in our DFT code, 3 runs (111 to 333 atoms): 75 to 788 s each on one H100.", "r²SCAN relaxation of a bicrystal and its third vector, in our DFT code, 2 runs (54 atoms): 29 to 66 s each on 16 vCPUs (AMD EPYC 9755, Intel Xeon 6975P-C)."]}